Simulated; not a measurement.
{"step": "RuOF* → RuO* + F*", "covered_by": "I*, 6 in the cell, or 5.9 a nm²", "face": "Ru(0001)", "about": "Part of a network of reactions for the thermal atomic layer deposition of Ru on itself. The slab was cut from the crystal at rev-vdW-DF2's lattice (a = 2.711, c = 4.276 Å), and is 6.4 Å thick, with its lowest 50% of atoms held. In rev-vdW-DF2's tests of this slab with Cl, CO and an adatom, a finer k-mesh than the energies' moved an energy of adsorption by up to 0.01 eV (0.5%), a wider cell (where the site was the same) by 0.01 eV (0.6%), and more held layers by 0.07 eV (3.3%), where the percentages are of those energies' mean size.", "method": "Plane-wave PAW DFT in our DFT code. rev-vdW-DF2 made the structures and vibrations, from starts that learned potentials proposed, and r²SCAN+rVV10, optB88-vdW and RPBE are single points on those structures. optB88-vdW is close kin to rev-vdW-DF2, so their agreement shows little. RPBE has no dispersion, so it binds large fragments too weakly, to the slab and to each other. A star marks what is adsorbed. Energies are electronic, with no zero-point energy unless they say so. PET-MAD ran with D3 dispersion. The slab is Ru64, with its lowest 32 atoms held, in a cell of 1.02 nm² by 22.5 Å, with a dipole correction. Its k-mesh is 2×2 shifted for structures and 3×3 shifted for energies, which are extrapolated from a Gaussian smearing of 0.2 eV. Each energy had a search for lower electronic states. rev-vdW-DF2's also tested for a magnet, and the other methods have spin only where it found one. In a bond or a structure the slab's atoms are marked (s) and the layer's (l), and z is from the slab's highest atom under the layer alone. Atoms count as bonded within 1.22 times the sum of their covalent radii plus 0.1 Å, and hollows of different stacking aren't told apart. Wavenumbers are with the slab held still, so by the reduced mass the stretch of a bond to one of its atoms is too low, by up to about half where that atom is much the lighter. The layer is held still too, so the stretch of a heavy atom's bond to one of its light atoms can be several times too low. The layer's copies are spectators, and whatever the equation names is added to them. Every structure has that same count, which stay whole on the slab but are arranged anew, and its energy is taken against the layer alone, as its own search arranged it, which needn't be the lowest way. What is added can squeeze the spectators into the rest of a small cell, which can cost more than on a wide face at this coverage. Only a metal atom that is added, bare or in a complex, may bond to spectators, and not if one of its ligands is their like. Any other bond to one counts as another species, and so as another step. Whether such a layer would form, or last at a process's temperature, isn't tested here. Each reactant and product is at its lowest found, in a cell of its own with the whole layer.", "the_layer_alone_in_rev-vdW-DF2": {"copies_by_their_bonds": {"I to 3 Ru": 6}}, "search": "The learned potential PET-MAD began 18 scans and 40 guesses with the bonds half made, tried tops in 112 further arrangements of the spectators, and refined the lowest. DFT tried 3 of its lowest paths, and a lower one may exist. Moves between sites, of the spectators too, are taken to be faster than the step.", "known_errors": ["Against 15 barriers of small molecules on Ru, Rh, Ir and NiAl, derived from measurements (three are those of functionals that match molecular beams, one of them RPBE), the mean absolute error was 0.41 eV (46% of the mean size) in rev-vdW-DF2, 0.50 (55%) in r²SCAN+rVV10, 0.35 (39%) in optB88-vdW and 0.16 (18%) in RPBE. On average rev-vdW-DF2 put the 7 from the gas 0.56 eV (77%) too low, the 5 splittings on the surface 0.29 eV (31%) too low and the 3 recombinations 0.28 eV (22%) too high. In rev-vdW-DF2, 29 differences between them of over 0.2 eV (0.87 on average) were 58% off, and 86% had the right sign. So rev-vdW-DF2 missed our pass mark (0.2 eV and 25%, with differences under 50% off and 85% right in sign). RPBE met it. Trends between faces are barely tested. No measured case had a halogen, a precursor or a large ligand, or was on Mo or a silicide.", "In all 26 whole reactions that were checked against tabulated enthalpies (of metal halides, carbonyls and RuO₄), all four methods put the way from the gaseous precursor to the film too far uphill, by a mean 1.6 to 1.9 eV a molecule (47% to 57% of the mean size). Their spread doesn't show this error, and how it's shared among the steps is unknown.", "That check is of clean faces. Among spectators only two values were checked, water's binding among O on Ru and CO's barrier to burning among O on Rh (with 0.44 of a layer, against the measured 0.5), and the mean absolute error was 0.18 eV (20% of the mean size) in rev-vdW-DF2, 0.33 (37%) in r²SCAN+rVV10, 0.18 (21%) in optB88-vdW and 0.27 (30%) in RPBE. These are too few for a pass.", "A lower arrangement may exist. A fragment that is no step's reactant has seldom had such a start.", "Of 161 random states and tops on covered faces, a search twice as long from another seed found one lower by over 0.1 eV for 29 (18%), by 1.12 eV at most, and only a higher one for 25. It found one for 1 of the 2 that had none.", "In 14 random cases with no spin in the narrower cells, VASP's r²SCAN+rVV10 gave the saddles' heights over their two ends within 0.008 eV of this program's on average (1.0% of their mean size), and 0.04 eV at worst."], "outcome": "The top is a saddle that was converged on DFT's forces, with a negative curvature along its mode. DFT relaxations from its two sides gave the structures before and after it. Those could stop at 0.05 eV/Å, so either may be a shelf and no true minimum.", "top_above_the_reactants_eV": {"covered": {"rev-vdW-DF2": 0.79, "r²SCAN+rVV10": 0.73, "optB88-vdW": 0.7, "RPBE": 0.94, "range": "0.24 eV, 30% of their mean size (0.09 eV without RPBE)"}, "clean": {"rev-vdW-DF2": 0.83, "r²SCAN+rVV10": 0.77, "optB88-vdW": 0.82, "RPBE": 0.98}}, "top_above_the_products_eV": {"covered": {"rev-vdW-DF2": 1.11, "r²SCAN+rVV10": 1.15, "optB88-vdW": 1.07, "RPBE": 1.19, "range": "0.12 eV, 11% of their mean size (0.08 eV without RPBE)"}, "clean": {"rev-vdW-DF2": 0.42, "r²SCAN+rVV10": 0.37, "optB88-vdW": 0.41, "RPBE": 0.6}}, "reaction_energy_eV": {"covered": {"rev-vdW-DF2": -0.33, "r²SCAN+rVV10": -0.41, "optB88-vdW": -0.37, "RPBE": -0.25, "range": "0.16 eV, 47% of their mean size (0.08 eV without RPBE)", "signs": "agree"}, "clean": {"rev-vdW-DF2": 0.42, "r²SCAN+rVV10": 0.41, "optB88-vdW": 0.41, "RPBE": 0.38}}, "rise_of_the_top_from_the_clean_face_eV": {"rev-vdW-DF2": 0.9, "r²SCAN+rVV10": 0.99, "optB88-vdW": 0.8, "RPBE": 1.2, "range": "0.40 eV, 41% of their mean size (0.19 eV without RPBE)", "signs": "agree"}, "rates": {"about": "By transition-state theory, at kT/h over the highest in free energy of the top and the two sides, with no tunnelling, diffusion or count of equivalent paths. Where two fragments meet, a constant is per site, and is to be multiplied by both coverages. The adsorbate's atoms vibrate harmonically on a rigid slab, with imaginary modes and those under 50 cm⁻¹ raised to that, which understates the entropy of what is loosely bound. They leave out the layer's own vibrations and the entropy of its arrangements.", "°C": [200, 300, 400], "forward": {"rev-vdW-DF2_zero_point_change_to_the_top_eV": 0.0, "rev-vdW-DF2_prefactor_over_the_top_at_300_°C_per_s": "7.7e+11", "log10_rate_constant_per_s": {"rev-vdW-DF2": [3.6, 5.0, 6.0], "r²SCAN+rVV10": [4.1, 5.5, 6.4], "optB88-vdW": [4.5, 5.8, 6.7], "RPBE": [1.9, 3.7, 4.9], "range": [2.6, 2.1, 1.8], "range_without_RPBE": [0.9, 0.8, 0.7]}}, "backward": {"rev-vdW-DF2_zero_point_change_to_the_top_eV": 0.0, "rev-vdW-DF2_prefactor_over_the_top_at_300_°C_per_s": "1.1e+12", "log10_rate_constant_per_s": {"rev-vdW-DF2": [0.2, 2.2, 3.7], "r²SCAN+rVV10": [-0.2, 1.9, 3.4], "optB88-vdW": [0.7, 2.6, 4.0], "RPBE": [-0.7, 1.6, 3.1], "range": [1.4, 1.0, 0.9], "range_without_RPBE": [0.9, 0.7, 0.6]}}}, "in_rev-vdW-DF2": {"apart": {"RuOF*": "Ru to 3 Ru; O to 1 Ru; Ru to a spectator's I", "RuO*": "Ru to 3 Ru; O to 1 Ru; Ru to a spectator's I", "F*": "F to 1 Ru"}, "along_the_path": {"before": {"eV_against_the_top_on_the_structures_mesh": -0.62, "parting_Ru1–F2_Å": 1.95, "bonded": "Ru to 2 Ru; O to 2 Ru; Ru to a spectator's I (×2)"}, "top": {"eV_against_the_top_on_the_structures_mesh": 0.0, "parting_Ru1–F2_Å": 2.65, "bonded": "Ru to 2 Ru; F to 1 Ru; O to 2 Ru; Ru to a spectator's I (×2)"}, "after": {"eV_against_the_top_on_the_structures_mesh": -0.01, "parting_Ru1–F2_Å": 3.0, "bonded": "Ru to 3 Ru; F to 1 Ru; O to 2 Ru; Ru to a spectator's I (×2)"}}, "at_the_top": {"bonds_to_the_slab_Å": {"Ru1–Ru(s)": [2.28, 2.72], "F2–Ru(s)": [2.06], "O3–Ru(s)": [1.99, 2.05]}, "own_bonds_Å": {"Ru1–O3": 1.97}, "bader_charge_e": -1.0, "bader_charges_e": {"Ru1": 0.5, "F2": -0.66, "O3": -0.84}, "work_function_eV": {"the_layer_alone": 4.43, "with_it": 4.67}, "wavenumbers_cm-1": "47i 117 148 183 206 340 395 462 501", "to_the_nearest_spectators_Å": ["Ru1–I(l) 2.69", "Ru1–I(l) 2.71", "F2–I(l) 2.91"], "structure_Å": "Ru1 0.00 0.00 2.09; F2 -2.60 -0.51 2.20; O3 -1.26 1.42 1.60; Ru(s) -2.04 0.05 0.30; Ru(s) 0.81 -0.01 -0.04; Ru(s) -0.64 2.36 -0.05; I(l) 1.88 1.84 2.65; I(l) 1.51 -2.17 2.68; I(l) -2.18 -3.38 2.22"}}, "doubts": ["Some of these results are doubtful; see the notes after them."], "notes_on_the_results": {"doubts": ["In rev-vdW-DF2 the minimum just after the top is shallow, and lies about 1.10 eV above the products' own states. The way on from there wasn't followed, so the barrier may be too low."]}, "run_times": ["a search for a fragment's layers with the learned potential PET-MAD (74 atoms): 681 s on 16 vCPUs (AMD EPYC).", "anneals by molecular dynamics, and relaxations with a learned potential, and not DFT (70 atoms): 118 s on one shared H100.", "relaxations with a learned potential, and not DFT (70 atoms): 1 s on one shared H100.", "rev-vdW-DF2 relaxation of a slab in our DFT code, 5 runs (70 atoms): 32 to 105 s each on 16 vCPUs (AMD EPYC, Intel Xeon).", "rev-vdW-DF2 single point on a slab in our DFT code, with a search for lower electronic states, 3 runs (70 to 73 atoms): 19 to 313 s each on 16 vCPUs (AMD EPYC).", "a search for a fragment's poses with the learned potential PET-MAD (67 atoms): 447 s on 16 vCPUs (AMD EPYC).", "a search for a step's saddles with the learned potential PET-MAD, 2 runs (67 to 73 atoms): 680 to 1,427 s each on 16 vCPUs (AMD EPYC).", "a search for a fragment's poses among spectators with the learned potential PET-MAD (73 atoms): 247 s on 16 vCPUs (AMD EPYC).", "rev-vdW-DF2 search for a saddle and its ends in our DFT code, with the learned potential PET-MAD choosing the steps (73 atoms): 898 s on 16 vCPUs (AMD EPYC).", "r²SCAN+rVV10 single point on a slab in our DFT code, with a search for lower electronic states, 2 runs (70 to 73 atoms): 115 to 406 s each on 16 vCPUs (AMD EPYC, Intel Xeon).", "optB88-vdW single point on a slab in our DFT code, with a search for lower electronic states, 2 runs (70 to 73 atoms): 55 to 140 s each on 16 vCPUs (AMD EPYC, Intel Xeon).", "RPBE single point on a slab in our DFT code, with a search for lower electronic states, 2 runs (70 to 73 atoms): 34 to 43 s each on 16 vCPUs (AMD EPYC).", "rev-vdW-DF2 force constants of an adsorbate by finite differences in our DFT code (73 atoms): 420 s on 16 vCPUs (Intel Xeon)."]}